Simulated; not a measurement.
{"formula": "Ta5Mn24", "space_group": "I-43m", "property": "Bader charges", "method": {"name": "r²SCAN, with Bader's analysis of the density", "program": "our DFT code", "known_error": "In our tests on over 100 crystals, our DFT code's and VASP's mean charges of an element differed by 0.01 e in the median, and by about 0.3 e at most, in perchlorates, where our DFT code's match a calculation with all the electrons."}, "notes": ["Sites are numbered by element in the order of the structure's list, and are given only where an element's atoms differ by 0.05 e or more.", "A range is over the atoms of one site, which the magnetic order or its distortion makes unlike.", "A Bader charge is not an oxidation state: in a salt it's usually smaller, and in an alloy it also counts how the atoms share the space.", "Our own script averages the atoms' charges, and gives any maximum of the density on a bond between two like atoms of a non-metal or metalloid to those atoms.", "Electrons between the atoms, as in an electride, count as an atom's unless the density has a maximum there.", "The values leave out spin–orbit coupling.", "The remaining notes are on the crystal's structure and ground state.", "r²SCAN can give a metal moments that are too large, or that the real one lacks, and can choose the wrong order.", "r²SCAN's large moments on Mn made several metals' volumes over 5% too large in our tests."], "caution": "The crystal's structure or ground state is in some doubt; see the notes after the results.", "structure": {"cell": {"a": 9.361}, "sites": [["Ta", "2a", 0, 0, 0], ["Ta", "8c", 0.1821, 0.1821, 0.1821], ["Mn", "24g", 0.0907, 0.0907, 0.7199], ["Mn", "24g", 0.1414, 0.1414, 0.4691]], "relaxed_in": "r²SCAN", "starting_structure": "a calculated one from the Alexandria database"}, "values": {"mean_charges_e": {"Ta": 0.57, "Mn": -0.12}, "charges_of_unlike_sites_e": {"Ta1": 0.62, "Ta2": 0.56, "Mn1": -0.21, "Mn2": {"from": -0.05, "to": 0.02}}, "mean_basin_volumes_Å3": {"Ta": 16.5, "Mn": 13.7}}, "ground_state": {"method": "r²SCAN", "program": "our DFT code", "energy_above_hull_meV_per_atom": 57, "magnetic_order": "antiferromagnetic"}, "notes_on_the_results": {"notes": ["The remaining notes are on the crystal's structure and ground state.", "In its magnetic order, a distortion strains the crystal by up to 0.5% and shifts atoms by up to 0.06 Å, which is averaged out in the structure that is given."]}, "run_times": {"this_property": ["Our DFT code, r²SCAN single point with Bader charges (29 atoms, 6×6×6 k-mesh, spin-polarised): 6.5 min on 16 vCPUs (Intel Xeon)."]}}